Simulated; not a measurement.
{"formula": "LiBO2", "space_group": "I-42d", "property": "point defect", "of": {"defect": "interstitial H"}, "method": {"name": "HSE06 supercell at one k-point, with the atoms held where r²SCAN left them after a search in PBEsol, and corrected for its size", "program": "VASP 6.6.1, with our DFT code for the band gap and the permittivities, and pydefect 0.10.1 for the correction", "known_error": "Hydrogen's levels were 0.09 eV from measured ones on average in eight semiconductors, though in wide gaps it came out deep where a shallow state is also seen."}, "notes": ["Charges from +1 to −1 were calculated, in a supercell of 128 atoms whose images lie 10.6 Å apart. There, at one mean-value k-point, away from Γ, VASP relaxed ten defect structures with PBEsol, and then, with r²SCAN, the best at each charge that the defect held. A relaxation stops, often at its first step in the second functional, once it is predicted to gain under 4 meV more in the first or 8 meV in the second, and that gain is counted. One that runs out of steps may have up to 50 meV left. The size correction (after Kumagai and Oba) uses a static permittivity of 6.5 to 9.9 by axis.", "Only its likeliest places were calculated, so a lower one may have been missed. Only the nearest neighbours are listed, so longer bonds may be left out.", "The remaining notes are on the crystal's structure and ground state.", "The measured crystal that matches it was made under high pressure, and may be only metastable at normal pressure.", "The gap in r²SCAN is typically 20 to 30% too narrow, by our tests."], "caution": "Some of these results are doubtful; see the notes after them.", "values": {"host_band_gap_eV": 9.21, "stable_charges": [1, -1], "transition_levels": [{"charges": "+1/-1", "above_valence_band_eV": 5.17, "below_conduction_band_eV": 4.05}]}, "structure": {"cell": {"a": 4.177, "c": 6.535}, "sites": [["Li", "4a", 0, 0, 0], ["B", "4b", 0, 0, 0.5], ["O", "8d", 0.3412, 0.25, 0.125]], "relaxed_in": "r²SCAN", "starting_structure": "a measured one from the Crystallography Open Database"}, "ground_state": {"method": "r²SCAN", "program": "our DFT code", "energy_above_hull_meV_per_atom": 0, "magnetic_order": "none"}, "notes_on_the_results": {"notes": ["VASP then ran HSE06 on three of the defect's structures and on the perfect cell, with the atoms held. Those are the states that were stable in r²SCAN or might become so, and the hybrid hasn't tested any other charge. The valence-band top is the perfect cell's highest level, moved by r²SCAN's step from its k-point to the true top, and the gap of 9.2 eV is HSE06's by our DFT code.", "As the Fermi level rises through the gap, the defect's charge goes from +1 to −1. (+1/−1) lies 5.17 eV above the valence-band top and 4.05 eV below the conduction-band bottom. It takes more than one electron at once (negative U), and there the charge 0 lies 1.03 eV higher.", "Counting from the valence-band top, the study from r²SCAN's energies, in the same gap, has (+1/−1) at 5.14 eV.", "At a charge of +1, it has 1 O at 0.98 Å. At a charge of −1, it has 1 B at 1.17 Å and 2 Li at 1.53 to 1.63 Å, and one B atom has moved 0.8 Å towards it.", "HSE06 often makes so wide a gap too narrow, by a few tenths of an eV or, in the widest, by over 2 eV, so levels may lie further from one edge or both than is given, and one just inside the true gap may be missed."]}, "run_times": {"this_property": ["Our DFT code, r²SCAN single point (8 atoms, 144 k-points): 5 s on 4 vCPUs (AMD EPYC).", "Our DFT code, HSE06 single point with band energies (8 atoms, 5×5×5 k-mesh, bands at 3 k-points): 12 s on 16 vCPUs (AMD EPYC).", "Our DFT code, r²SCAN single point with band energies (8 atoms, 7×7×7 k-mesh, bands at 4 k-points): 5 s on 4 vCPUs (AMD EPYC).", "Our DFT code, r²SCAN DFPT Γ-point phonons, permittivity and Born charges with their ground state (8 atoms, 144 k-points, further k-points of its own for the field's response): 16 s on 4 vCPUs (AMD EPYC).", "pydefect, finite-size charge corrections, 12 runs: 2 to 3 s each on 4 vCPUs (AMD EPYC), summing to 32 s.", "Its runs, timed or not, include those on the perfect crystal, and the semilocal search for the defect's structures."]}}